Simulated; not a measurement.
{"formula": "BiNbO4", "space_group": "P-1", "property": "point defect", "of": {"defect": "W on Nb's site", "site": ["Nb", "2i", 0.2768, 0.6554, 0.6783]}, "method": {"name": "HSE06 supercell at one k-point, with the atoms held where r²SCAN left them after a search in PBEsol, and corrected for its size", "program": "VASP 6.6.1, with our DFT code for the band gap and the permittivities, and pydefect 0.10.1 for the correction", "known_error": "Twenty donors' levels were 0.13 eV from measured ones on average, but the eight deeper than 0.1 eV were 0.3 off and the worst 1.2."}, "notes": ["Where W has a partly filled d or f shell, its levels are less sure, since its structures and spins come from semilocal functionals, and a hybrid too can misplace such a shell.", "Each charge's spin was chosen at a k-point that splits degenerate levels, and in PBEsol unless another came close there, so a higher one may be the true one. Only the nearest neighbours are listed, so longer bonds may be left out.", "In such a compound of Bi and Nb, HSE06's gap may be too wide as well as too narrow, and the levels' depths err with it.", "The remaining notes are on the crystal's structure and ground state.", "A real form can lie above another if it is made at high pressure or temperature. DFT can also misrank two forms, as r²SCAN puts rutile above anatase, and hcp Co above bcc.", "With spin–orbit coupling a gap in r²SCAN is usually too narrow, so it needn't be nearer the real one than the gap without."], "caution": "Some of these results are doubtful; see the notes after them.", "values": {"host_band_gap_eV": 3.84, "stable_charges": null, "transition_levels": [{"charges": "+1/0", "above_valence_band_eV": 3.12, "below_conduction_band_eV": 0.72}, {"charges": "0/-1", "above_valence_band_eV": null, "below_conduction_band_eV": null}]}, "structure": {"cell": {"a": 5.543, "b": 7.651, "c": 7.973, "alpha": 77.79, "beta": 89.74, "gamma": 92.86}, "sites": [["Bi", "2i", 0.2169, 0.1667, 0.1264], ["Bi", "2i", 0.2651, 0.1219, 0.6282], ["Nb", "2i", 0.255, 0.6747, 0.1779], ["Nb", "2i", 0.2768, 0.6554, 0.6783], ["O", "2i", 0.0386, 0.8442, 0.6472], ["O", "2i", 0.0626, 0.4534, 0.7177], ["O", "2i", 0.0586, 0.894, 0.1765], ["O", "2i", 0.2011, 0.6704, 0.9515], ["O", "2i", 0.3434, 0.6808, 0.4472], ["O", "2i", 0.4209, 0.448, 0.2286], ["O", "2i", 0.4599, 0.1701, 0.8612], ["O", "2i", 0.4943, 0.104, 0.3219]], "relaxed_in": "r²SCAN", "starting_structure": "a measured one from the Crystallography Open Database"}, "ground_state": {"method": "r²SCAN", "program": "our DFT code", "energy_above_hull_meV_per_atom": 8, "magnetic_order": "none"}, "notes_on_the_results": {"notes": ["Charges from +1 to −3 were calculated, in a supercell of 72 atoms whose images lie 9.7 Å apart. There, at one mean-value k-point, away from Γ, VASP relaxed 19 defect structures with PBEsol, and then, with r²SCAN, the best at each charge that the defect held. A relaxation stops, often at its first step in the second functional, once it is predicted to gain under 4 meV more in the first or 8 meV in the second, and that gain is counted. One that runs out of steps may have up to 50 meV left. The size correction (after Kumagai and Oba) uses a static permittivity of 23 to 68 by axis. Of two sites it is on the one that is lowest at a charge of +1, by 0.01 eV in PBEsol. Its other charges were started only there, and on another site its levels may differ.", "VASP then ran HSE06 on five of the defect's structures and on the perfect cell, with the atoms held. Those are the states that were stable in r²SCAN or might become so, with any other spin that lay lowest in PBEsol but that neither of the two could hold, and the hybrid hasn't tested any other charge. The valence-band top is the perfect cell's highest level, moved by r²SCAN's step from its k-point to the true top, and the gap of 3.8 eV is HSE06's by our DFT code. These values leave out spin–orbit coupling, which narrows the ground state's gap by 0.11 eV.", "The study in r²SCAN has these doubts. At a charge of −1, but for the move of the conduction-band bottom to HSE06's, electrons are bound hardly more deeply than in the perfect crystal, if at all, and may lie on the host. So that charge isn't counted. Whether a charge more negative than +1 is stable isn't known, since that turns on an energy that this method can't give. The hybrid ran only on its structures, so a level beside a charge of −1 isn't settled here either.", "A charge of −3 isn't counted, since its last carriers are probably the band's own, which only so small a cell holds near the defect.", "As the Fermi level rises through the gap, the defect's charge seems to go from +1 to 0, then −1, then −3. (+1/0) lies 3.12 eV above the valence-band top and 0.72 eV below the conduction-band bottom. (0/−1) isn't settled, and came out 3.53 eV above the valence-band top and 0.32 eV below the conduction-band bottom. (−1/−3) isn't settled: at a charge of −2, its hole might trap itself in so polar a crystal, and no distortion that would trap it was calculated. Whatever that state's energy, the charges −1 and −3 cross 3.61 eV above the valence-band top and 0.23 eV below the conduction-band bottom. The charge of −1 may not be stable at all, since the state at a charge of −2 may lie lower.", "Counting from the valence-band top, the study from r²SCAN's energies, in the same gap, has (+1/−1) at 3.18 eV. Not all of that study's levels are settled.", "At a charge of +1, it has 6 O at 1.79 to 2.15 Å, where Nb had 6 O at 1.84 to 2.24 Å. At a charge of 0, with one unpaired electron and 72% of the atoms' spin on one W, it has 6 O at 1.78 to 2.18 Å, where Nb had 6 O at 1.84 to 2.24 Å. At a charge of −1, with two unpaired electrons and 44% of the atoms' spin on one W, it has 6 O at 1.83 to 2.14 Å, where Nb had 6 O at 1.84 to 2.24 Å. At a charge of −3, it has 6 O at 1.84 to 2.13 Å, where Nb had 6 O at 1.84 to 2.24 Å.", "At a charge of −1, HSE06 leaves a force of 1.2 eV/Å, net of any in the perfect cell, on an atom, so that state might gain up to some tenths of an eV by relaxing. At a charge of −3 a carrier has a wide orbital, which in so small a cell gains up to 0.13 eV too much by exchange with itself, so it may be bound that much less.", "The remaining notes are on the crystal's structure and ground state.", "The crystal lies 8 meV per atom above another structure of this formula, a measured one (COD 1532718) in space group Pnna.", "Without spin–orbit coupling, a wide gap in r²SCAN of an oxide of Bi is typically within about 10% of the measured edge of absorption."]}, "run_times": {"this_property": ["Our DFT code, r²SCAN single point (24 atoms, 30 k-points): 16 s on 4 vCPUs (AMD EPYC).", "Our DFT code, HSE06 single point with band energies (24 atoms, 18 k-points, bands at 1 k-point): 85 s on 16 vCPUs (AMD EPYC).", "Our DFT code, r²SCAN single point with band energies (24 atoms, 64 k-points, bands at 4 k-points): 11 s on 16 vCPUs (AMD EPYC).", "Our DFT code, r²SCAN DFPT Γ-point phonons, permittivity and Born charges with their ground state (24 atoms, 30 k-points, further k-points of its own for the field's response): 92 s on 16 vCPUs (AMD EPYC).", "pydefect, finite-size charge corrections, 32 runs: 2 to 3 s each on 4 vCPUs, summing to 76 s.", "Its runs, timed or not, include those on the perfect crystal, and the semilocal search for the defect's structures."]}}